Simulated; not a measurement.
{"formula": "La2Rh6As3", "space_group": "P-62m", "property": "Bader charges", "method": {"name": "r²SCAN, with Bader's analysis of the density", "program": "our DFT code", "known_error": "In our tests on over 100 crystals, our DFT code's and VASP's mean charges of an element differed by 0.01 e in the median, and by about 0.3 e at most, in perchlorates, where our DFT code's match a calculation with all the electrons."}, "notes": ["A Bader charge is not an oxidation state: in a salt it's usually smaller, and in an alloy it also counts how the atoms share the space.", "Our own script averages the atoms' charges, and gives any maximum of the density on a bond between two like atoms of a non-metal or metalloid to those atoms.", "Electrons between the atoms, as in an electride, count as an atom's unless the density has a maximum there."], "caution": "The crystal's structure or ground state is in some doubt; see the notes after the results.", "values": {"mean_charges_e": {"La": 1.58, "Rh": -0.33, "As": -0.39}, "mean_basin_volumes_Å3": {"La": 19.8, "Rh": 17.8, "As": 17.7}}, "structure": {"cell": {"a": 7.186, "c": 4.454}, "sites": [["La", "2c", "1/3", "2/3", 0], ["Rh", "3f", 0.2167, 0, 0], ["Rh", "3g", 0.7301, 0, 0.5], ["As", "3g", 0.3818, 0, 0.5]], "relaxed_in": "r²SCAN", "starting_structure": "a calculated one from the Alexandria database"}, "ground_state": {"method": "r²SCAN", "program": "our DFT code", "energy_above_hull_meV_per_atom": 70, "magnetic_order": "ferromagnetic", "kind_of_order_is_decided_in_this_method": false}, "notes_on_the_results": {"notes": ["The remaining notes are on the crystal's structure and ground state.", "The magnetic order is undecided, since the lowest states are too close to rank with confidence. DFT often gives a metal weak moments that the real one lacks, so this one's may not be real."]}, "run_times": {"this_property": ["Our DFT code, r²SCAN single point with Bader charges (11 atoms, 539 k-points, spin-polarised): 31 s on 16 vCPUs (AMD EPYC)."]}}